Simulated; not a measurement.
{"formula": "Sr2NiTiO6", "space_group": "Fm-3m", "property": "band gap under pressure", "method": {"name": "r²SCAN+U (U = 2.4 eV on Ni and 1.4 eV on Ti), from cells of slightly less and more volume with the shape and atoms relaxed, at 0 K", "program": "dft", "known_error": "In our tests of r²SCAN on nine mostly stiff crystals without moments, the gap's dE/d ln V was on average 1.0 eV from the measured one and its dE/dP 7 meV per GPa, though a soft crystal's error per GPa can be many times that."}, "notes": ["The remaining notes are on the crystal's structure and ground state.", "In a compound of low-spin Fe, Co or Ni without moments, the gap in r²SCAN+U can be too wide as well as too narrow."], "structure": {"cell": {"a": 7.644}, "sites": [["Sr", "8c", 0.25, 0.25, 0.25], ["Ni", "4a", 0, 0, 0], ["Ti", "4b", 0.5, 0.5, 0.5], ["O", "24e", 0.2453, 0, 0]], "relaxed_in": "r²SCAN+U (U = 2.4 eV on Ni and 1.4 eV on Ti)", "starting_structure": "a calculated one from the Alexandria database"}, "values": {"gap_slope_with_pressure_meV_per_GPa": 18.8, "gap_slope_with_log_volume_eV": -3.48, "least_direct_gap_slope_with_log_volume_eV": -3.48, "hydrostatic_bulk_modulus_GPa": 185}, "ground_state": {"method": "r²SCAN+U", "program": "dft", "energy_above_hull_meV_per_atom": 68, "band_gap_eV": 0.55, "magnetic_order": "none"}, "notes_on_the_results": {"notes": ["With 2% less and more volume (steps of 0.02 in ln V), and the shape and atoms relaxed, the pressure changes by +3.87 and −3.53 GPa, which is a bulk modulus of 185 GPa.", "The r²SCAN+U gap changes by +70 meV when squeezed and by −69 meV when stretched, so dE/d ln V is −3.48 eV and dE/dP is 18.8 meV per GPa.", "The gap stays direct, so the least direct gap has nearly the same slope."]}, "run_times": {"this_property": ["r²SCAN+U relaxation in a fixed cell, 3 runs (10 atoms, 7×7×7 k-mesh): from 7 s (1 step) to 11 s (3 steps) on 4 vCPUs (AMD EPYC), summing to 29 s.", "r²SCAN+U single point with band energies, 3 runs (10 atoms, 7×7×7 k-mesh, bands at 20 k-points): 6 to 7 s each on 4 vCPUs (AMD EPYC), summing to 20 s.", "Together these used 3.3 vCPU-minutes."]}}